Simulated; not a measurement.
{"formula": "W2Fe3Ga2", "space_group": "R3m", "property": "magnetic ground state among collinear orders", "method": {"name": "r²SCAN", "program": "dft", "known_error": "On insulators without a U in our tests, it told rightly whether a magnet has a net moment or is an antiferromagnet in 124 of 135, missed measured ordered moments by 0.4 μB on average, and gave an order to 9 of 22 that really have none. Its competing phases and elements may have used any of our builds. Put on one zero, their energies agreed within 0.13 meV per atom in nine of ten, but about one magnetic run in fifty ended in another state."}, "notes": ["The values leave out spin–orbit coupling.", "r²SCAN puts the magnetic metals Cr, Fe and Co too low in energy beside many of their compounds, so one that has been made can seem unstable, most of all where that element is among its competing phases.", "In an intermetallic compound, boride, carbide or silicide of a transition metal, the gap in r²SCAN can be too wide as well as too narrow."], "values": {"magnetic_order": "none", "kind_of_order_is_decided_in_this_method": true, "net_moment_μB_per_formula_unit": 0.0}, "structure": {"cell": {"a": 4.048, "c": 19.607}, "sites": [["W", "3a", 0, 0, 0], ["W", "3a", 0, 0, 0.4919], ["Fe", "3a", 0, 0, 0.1234], ["Fe", "3a", 0, 0, 0.6189], ["Fe", "3a", 0, 0, 0.8713], ["Ga", "3a", 0, 0, 0.2532], ["Ga", "3a", 0, 0, 0.7422]], "relaxed_in": "r²SCAN", "starting_structure": "a calculated one from the Open Quantum Materials Database"}, "ground_state": {"method": "r²SCAN", "program": "dft", "energy_above_hull_meV_per_atom": 241}, "notes_on_the_results": {"notes": ["This is the lowest state found from six collinear starts. With the two compared states relaxed and with the full k-points, the best magnetic state is ferrimagnetic, with moments of up to 2.3 μB, and lies 53 meV per Fe higher."]}}